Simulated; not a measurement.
{"formula": "Ce2ThSi6", "space_group": "P6/mmm", "property": "Bader charges", "method": {"name": "r²SCAN, with Bader's analysis of the density", "program": "our DFT code", "known_error": "In our tests on over 100 crystals, our DFT code's and VASP's mean charges of an element differed by 0.01 e in the median, and by about 0.3 e at most, in perchlorates, where our DFT code's match a calculation with all the electrons."}, "notes": ["A Bader charge is not an oxidation state: in a salt it's usually smaller, and in an alloy it also counts how the atoms share the space.", "Our own script averages the atoms' charges, and gives any maximum of the density on a bond between two like atoms of a non-metal or metalloid to those atoms.", "Electrons between the atoms, as in an electride, count as an atom's unless the density has a maximum there.", "The values leave out spin–orbit coupling.", "The remaining notes are on the crystal's structure and ground state.", "r²SCAN leaves the 4f electron of trivalent Ce at the Fermi level, which can make an insulator a metal. A partly filled 4f shell has several states in r²SCAN, and a calculation can end in one that is up to 0.1 eV per atom above the lowest."], "caution": "The crystal's structure or ground state is in some doubt; see the notes after the results.", "structure": {"cell": {"a": 7.074, "c": 4.191}, "sites": [["Ce", "2c", "1/3", "2/3", 0], ["Th", "1a", 0, 0, 0], ["Si", "6k", 0.3338, 0, 0.5]], "relaxed_in": "r²SCAN", "starting_structure": "a calculated one from the Alexandria database"}, "values": {"mean_charges_e": {"Ce": 1.39, "Th": 1.64, "Si": -0.74}, "mean_basin_volumes_Å3": {"Ce": 20.6, "Th": 22.7, "Si": 19.6}}, "ground_state": {"method": "r²SCAN", "program": "our DFT code", "energy_above_hull_meV_per_atom": 4, "magnetic_order": "antiferromagnetic"}, "notes_on_the_results": {"notes": ["The remaining notes are on the crystal's structure and ground state.", "Only some starts reach its moments, and DFT often gives such a metal moments that the real one lacks, so this one's may not be real.", "In its magnetic order, a distortion strains the crystal by up to 0.5%, which is averaged out in the structure that is given."]}, "run_times": {"this_property": ["Our DFT code, r²SCAN single point with Bader charges (18 atoms, 288 k-points, spin-polarised): 87 s on 16 vCPUs (Intel Xeon)."]}}